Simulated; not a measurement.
{"series": "on α-cristobalite SiO₂(101) with 4.9 single silanols per nm²: first Mn(iPr-amd)₂ binds at O–H and loses iPr-amd as HiPr-amd; and in this step H₂O replaces the grafted group's iPr-amd with OH, releasing HiPr-amd, with or without a helper, whose own adsorption counts in energies from the gas", "what_changes": "the helping molecule", "about": "These values are gathered from the members' own records, and the series may have further members that aren't given here. A pair of members is compared in the methods that have both. The methods disagree on it if two put it in opposite orders, each by more than any stated margin, and it's otherwise too close to tell if one is within that margin. Signs are counted likewise. A percentage is null where the mean size is within the margin. Agreement between methods doesn't show that they're right.", "quantities": [{"quantity": "the adsorption energy, in eV", "methods_and_checks": ["Plane-wave PAW DFT on slabs in the DFT code, with no zero-point terms. A learned potential proposed the structures, r²SCAN+rVV10 converged them, and any other method is a single point on those. This sort of step missed our check against measurements. Against 4 measured apparent activation energies, of silanes with silica's OH and of water with Al–CH₃, with zero-point terms added, r²SCAN+rVV10 was off by 0.27 eV on average (31% of their mean size), and too low in 2. On the same structures the error was 0.26 eV (30%) in HSE06-D3(BJ), 0.28 eV (33%) in rev-vdW-DF2, 0.48 eV (56%) in RPBE. Of 5 differences over 0.3 eV between those cases, r²SCAN+rVV10 had the right sign in 3, and was off by 0.45 eV (55%) on average. One reference was measured in supercritical CO₂, and one is our slope through two measured rates. No barrier of a metal precursor, or on a nitride, was checked. As a rough test of energies, one molecule's ligand exchanges in r²SCAN+rVV10 released this share of a whole cycle's measured heat, which includes the film's condensation: 72% for Al₂O₃. RPBE has no dispersion term, so can put a state that dispersion binds, as it does a large adsorbed molecule, far too high. The methods' agreement is therefore also counted without it."], "members": [{"member": "none", "note": "Its own record lists a doubt.", "r²SCAN+rVV10": -0.85, "HSE06-D3(BJ)": -0.78, "rev-vdW-DF2": -0.78, "RPBE": -0.34, "ωB97M-V": -0.76}, {"member": "one H₂O from the gas, which passes the proton on", "note": "Its own record lists a doubt.", "r²SCAN+rVV10": -1.38, "HSE06-D3(BJ)": -1.25, "rev-vdW-DF2": -1.14, "RPBE": -0.42, "ωB97M-V": -1.38}], "agreement": {"margin": 0.03, "all methods but RPBE": {"on_each_member's_sign": {"agree": 2, "disagree": 0}, "on_each_pair's_order": {"agree": 1, "disagree": 0}}, "all methods": {"on_each_member's_sign": {"agree": 2, "disagree": 0}, "on_each_pair's_order": {"agree": 1, "disagree": 0}}, "HSE06-D3(BJ) against r²SCAN+rVV10": {"on_each_member's_sign": {"agree": 2, "disagree": 0}, "on_each_pair's_order": {"agree": 1, "disagree": 0}, "mean_difference": 0.1, "mean_absolute_difference_as_percent_of_the_mean_size": 9.0, "mean_absolute_difference_in_changes_between_members_as_percent_of_their_mean_size": 11.3}, "rev-vdW-DF2 against r²SCAN+rVV10": {"on_each_member's_sign": {"agree": 2, "disagree": 0}, "on_each_pair's_order": {"agree": 1, "disagree": 0}, "mean_difference": 0.155, "mean_absolute_difference_as_percent_of_the_mean_size": 13.9, "mean_absolute_difference_in_changes_between_members_as_percent_of_their_mean_size": 32.1}, "ωB97M-V against r²SCAN+rVV10": {"on_each_member's_sign": {"agree": 2, "disagree": 0}, "on_each_pair's_order": {"agree": 1, "disagree": 0}, "mean_difference": 0.045, "mean_absolute_difference_as_percent_of_the_mean_size": 4.0, "mean_absolute_difference_in_changes_between_members_as_percent_of_their_mean_size": 17.0}, "RPBE against r²SCAN+rVV10": {"on_each_member's_sign": {"agree": 2, "disagree": 0}, "on_each_pair's_order": {"agree": 1, "disagree": 0}, "mean_difference": 0.735, "mean_absolute_difference_as_percent_of_the_mean_size": 65.9, "mean_absolute_difference_in_changes_between_members_as_percent_of_their_mean_size": 84.9}}}, {"quantity": "the reaction energy, in eV", "methods_and_checks": ["Plane-wave PAW DFT on slabs in the DFT code, with no zero-point terms. A learned potential proposed the structures, r²SCAN+rVV10 converged them, and any other method is a single point on those. This sort of step missed our check against measurements. Against 4 measured apparent activation energies, of silanes with silica's OH and of water with Al–CH₃, with zero-point terms added, r²SCAN+rVV10 was off by 0.27 eV on average (31% of their mean size), and too low in 2. On the same structures the error was 0.26 eV (30%) in HSE06-D3(BJ), 0.28 eV (33%) in rev-vdW-DF2, 0.48 eV (56%) in RPBE. Of 5 differences over 0.3 eV between those cases, r²SCAN+rVV10 had the right sign in 3, and was off by 0.45 eV (55%) on average. One reference was measured in supercritical CO₂, and one is our slope through two measured rates. No barrier of a metal precursor, or on a nitride, was checked. As a rough test of energies, one molecule's ligand exchanges in r²SCAN+rVV10 released this share of a whole cycle's measured heat, which includes the film's condensation: 72% for Al₂O₃. RPBE has no dispersion term, so can put a state that dispersion binds, as it does a large adsorbed molecule, far too high. The methods' agreement is therefore also counted without it."], "members": [{"member": "none", "note": "Its own record lists a doubt.", "r²SCAN+rVV10": 0.5, "HSE06-D3(BJ)": 0.58, "rev-vdW-DF2": 0.42, "RPBE": -0.26, "ωB97M-V": 0.55}, {"member": "one H₂O from the gas, which passes the proton on", "note": "Its own record lists a doubt.", "r²SCAN+rVV10": 0.5, "HSE06-D3(BJ)": 0.58, "rev-vdW-DF2": 0.42, "RPBE": -0.26, "ωB97M-V": 0.55}], "agreement": {"margin": 0.03, "all methods but RPBE": {"on_each_member's_sign": {"agree": 2, "disagree": 0}, "on_each_pair's_order": {"agree": 0, "disagree": 0, "too_close_to_tell": 1}}, "all methods": {"on_each_member's_sign": {"agree": 0, "disagree": 2}, "on_each_pair's_order": {"agree": 0, "disagree": 0, "too_close_to_tell": 1}}, "HSE06-D3(BJ) against r²SCAN+rVV10": {"on_each_member's_sign": {"agree": 2, "disagree": 0}, "on_each_pair's_order": {"agree": 0, "disagree": 0, "too_close_to_tell": 1}, "mean_difference": 0.08, "mean_absolute_difference_as_percent_of_the_mean_size": 16.0, "mean_absolute_difference_in_changes_between_members_as_percent_of_their_mean_size": null}, "rev-vdW-DF2 against r²SCAN+rVV10": {"on_each_member's_sign": {"agree": 2, "disagree": 0}, "on_each_pair's_order": {"agree": 0, "disagree": 0, "too_close_to_tell": 1}, "mean_difference": -0.08, "mean_absolute_difference_as_percent_of_the_mean_size": 16.0, "mean_absolute_difference_in_changes_between_members_as_percent_of_their_mean_size": null}, "ωB97M-V against r²SCAN+rVV10": {"on_each_member's_sign": {"agree": 2, "disagree": 0}, "on_each_pair's_order": {"agree": 0, "disagree": 0, "too_close_to_tell": 1}, "mean_difference": 0.05, "mean_absolute_difference_as_percent_of_the_mean_size": 10.0, "mean_absolute_difference_in_changes_between_members_as_percent_of_their_mean_size": null}, "RPBE against r²SCAN+rVV10": {"on_each_member's_sign": {"agree": 0, "disagree": 2}, "on_each_pair's_order": {"agree": 0, "disagree": 0, "too_close_to_tell": 1}, "mean_difference": -0.76, "mean_absolute_difference_as_percent_of_the_mean_size": 152.0, "mean_absolute_difference_in_changes_between_members_as_percent_of_their_mean_size": null}}}]}